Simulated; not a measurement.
{"formula": "Co5PdPt6", "space_group": "Cmmm", "property": "orbital make-up of the electronic states", "method": {"name": "r²SCAN, with Löwdin's projections of the states", "program": "our DFT code", "known_error": "In our tests on 61 crystals, our DFT code and VASP agreed within 0.05 eV on a centre and 1 point on a share nine times in ten, but another choice of orbitals often changes a share by 10 to 60% of itself, and typically moves a centre by 0.1 eV, or by 0.3 for an early metal's d and 0.7 for a metal's p."}, "notes": ["Our DFT code projects the states on free atoms' orbitals, made orthogonal by Löwdin's method, and our own script averages over energy, so counts and shares are approximate.", "A shell's centre is the mean energy of the middle 80% of its filled states, over all its element's atoms, and its marks are the means around their 10% and 90% points. Its count includes its share of the bonds, so a formally empty shell has one too.", "Energies are from the Fermi level, and states are counted down to −12 eV. A shell may have gaps between its marks, so its centre is a mean and needn't be a level. Weight in a distant band can pull a mark far out, and the centre too.", "Densities of states are of both spins, and are converged to about 5%, except beside narrow peaks and in dips. Those at the Fermi level are averaged over about 0.1 eV, so beside a steep edge they take in its tail.", "The rest of the states lies in shells that aren't named, such as most elements' outer s, or in no orbital, as between the atoms. Most metals' empty p shells aren't projected on, so their neighbours' counts and shares take in part of that weight.", "These states are calculated without spin–orbit coupling, which would split Pt 5d.", "The remaining notes are on the crystal's structure and ground state.", "r²SCAN puts the magnetic metals Cr, Fe and Co too low in energy beside many of their compounds, so one that has been made can seem unstable, most of all where that element is among its competing phases.", "r²SCAN can give a metal moments that are too large, or that the real one lacks, and can choose the wrong order."], "values": {"filled_shells": {"Co 3d": {"electrons_per_atom": 7.6, "centre_eV": -2.86, "lower_mark_eV": -5.2, "upper_mark_eV": -0.7}, "Pd 4d": {"electrons_per_atom": 9.3, "centre_eV": -3.21, "lower_mark_eV": -5.7, "upper_mark_eV": -1.0}, "Pt 5d": {"electrons_per_atom": 9.0, "centre_eV": -3.66, "lower_mark_eV": -6.0, "upper_mark_eV": -1.2}}, "states_at_the_fermi_level_per_eV_per_atom": 0.54, "mean_states_per_eV_per_atom_in_ranges_from_the_fermi_level": {"−1.5 to 0 eV": 1.15, "−0.3 to 0 eV": 0.69, "0 to 0.3 eV": 0.62, "0 to 1.5 eV": 0.85}, "shares_at_the_fermi_level_percent": {"Co 3d": 49, "Pt 5d": 27, "Pd 4d": 7, "the rest": 18}, "states_at_the_fermi_level_per_eV_per_atom_of_its_element": {"Co 3d": 0.64, "Pd 4d": 0.44, "Pt 5d": 0.29}}, "structure": {"cell": {"a": 3.845, "b": 11.392, "c": 7.541}, "sites": [["Co", "2a", 0, 0, 0], ["Co", "4i", 0, 0.3333, 0], ["Co", "4j", 0, 0.3267, 0.5], ["Pd", "2d", 0, 0, 0.5], ["Pt", "4l", 0, 0.5, 0.2398], ["Pt", "8n", 0, 0.168, 0.2446]], "relaxed_in": "r²SCAN", "starting_structure": "a calculated one from the Alexandria database"}, "ground_state": {"method": "r²SCAN", "program": "our DFT code", "energy_above_hull_meV_per_atom": 8, "magnetic_order": "ferromagnetic"}, "notes_on_the_results": {"notes": ["Within 1.5 eV of the Fermi level the density of states, per eV and atom and averaged over about 0.1 eV, is highest (1.78) at the lower end of that range. Within 1.5 eV of the Fermi level it is lowest (0.46) at the upper end of that range."]}, "run_times": {"this_property": ["Our DFT code, r²SCAN single point with density of states (12 atoms, 500 k-points, 2,916-point k-mesh for the density of states, spin-polarised): 8.2 min on 16 vCPUs (AMD EPYC)."]}}